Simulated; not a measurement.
{"formula": "BaMg(CO3)2", "space_group": "R-3c", "property": "point defect", "of": {"defect": "K on Ba's site"}, "method": {"name": "HSE06 supercell at one k-point, with the atoms held where r²SCAN left them after a search in PBEsol, and corrected for its size", "program": "VASP 6.6.1, with our DFT code for the band gap and the permittivities, and pydefect 0.10.1 for the correction", "known_error": "Only two deep acceptors' levels were checked, which were 0.06 and 0.13 eV deeper than measured; it binds localised holes less deeply than our study in r²SCAN, by up to 2 eV in the widest gaps."}, "notes": ["Charges from +1 to −1 were calculated, in a supercell of 80 atoms whose images lie 10.0 Å apart. There, at one mean-value k-point, away from Γ, VASP relaxed eight defect structures with PBEsol, and then, with r²SCAN, the best at each charge that the defect held. A relaxation stops, often at its first step in the second functional, once it is predicted to gain under 4 meV more in the first or 8 meV in the second, and that gain is counted. One that runs out of steps may have up to 50 meV left. The size correction (after Kumagai and Oba) uses a static permittivity of 8.6 to 13.8 by axis.", "Only the nearest neighbours are listed, so longer bonds may be left out.", "The remaining notes are on the crystal's structure and ground state.", "The gap in r²SCAN is typically 20 to 30% too narrow, by our tests."], "caution": "Some of these results are doubtful; see the notes after them.", "structure": {"cell": {"a": 5.025, "c": 33.491}, "sites": [["Ba", "6a", 0, 0, 0.25], ["Mg", "6b", 0, 0, 0], ["C", "12c", 0, 0, 0.1306], ["O", "36f", 0.0418, 0.482, 0.2962]], "relaxed_in": "r²SCAN", "starting_structure": "a calculated one from the Materials Project"}, "values": {"host_band_gap_eV": 6.28, "stable_charges": [0, -1], "further_charges_may_be_stable": true, "transition_levels": [{"charges": "0/-1", "above_valence_band_eV": null, "below_conduction_band_eV": null}]}, "ground_state": {"method": "r²SCAN", "program": "our DFT code", "energy_above_hull_meV_per_atom": 1, "magnetic_order": "none"}, "notes_on_the_results": {"notes": ["VASP then ran HSE06 on two of the defect's structures and on the perfect cell, with the atoms held. Those are the states that were stable in r²SCAN or might become so, and the hybrid hasn't tested any other charge. The valence-band top is the perfect cell's highest level, moved by r²SCAN's step from its k-point to the true top, and the gap of 6.3 eV is HSE06's by our DFT code.", "As the Fermi level rises through the gap, the defect's charge goes from 0 to −1. (0/−1) isn't settled: at a charge of 0, the study in r²SCAN, with self-interaction taken out, traps its hole, and the hybrid binds it less than that study does, and by under 0.6 eV if at all, on a structure from that study. It isn't known whether the defect can turn positive.", "Counting from the valence-band top, the study from r²SCAN's energies, in the same gap, has (0/−1) at 1.49 eV. That study's energy at a charge of 0 isn't plain r²SCAN's, whose self-interaction tends to spread a carrier. The trapped hole's energy is taken from its orbital, as calculated in the same structure without that carrier.", "At a charge of −1, it has 12 O at 2.81 to 3.24 Å and 6 C at 3.32 Å, where Ba had 12 O at 2.79 to 3.12 Å and 6 C at 3.30 Å.", "With self-interaction taken out, the study in r²SCAN traps a hole 1.49 eV from the valence-band top, at a charge of 0. Methods can differ by half an eV or more on such a carrier, even on one structure.", "These further numbers aren't settled. A state at a charge of 0 isn't counted, since a carrier is bound less than in r²SCAN with its self-interaction taken out. If it is counted, then by HSE06's own states, at 0 and −1, (0/−1) lies 0.38 eV above the valence-band top. The energy of so spread a hole depends on the cell. At its one k-point, the perfect crystal's highest filled level lies 0.12 eV below the valence-band top, and the hole gains up to 0.13 eV by exchange with itself.", "No starting structure put a second hole into the first one's distortion, so a state with two may lie lower than any here, which would deepen its level or add one.", "HSE06 often makes so wide a gap too narrow, by a few tenths of an eV or, in the widest, by over 2 eV, so levels may lie further from one edge or both than is given, and one just inside the true gap may be missed."]}, "run_times": {"this_property": ["Our DFT code, r²SCAN single point (20 atoms, 49 k-points): 8 s on 4 vCPUs (AMD EPYC).", "Our DFT code, HSE06 single point (20 atoms, 25 k-points): 23 s on 16 vCPUs (AMD EPYC).", "Our DFT code, r²SCAN single point with band energies (20 atoms, 100 k-points, bands at 4 k-points): 11 s on 4 vCPUs (AMD EPYC).", "Our DFT code, r²SCAN DFPT Γ-point phonons, permittivity and Born charges with their ground state (20 atoms, 49 k-points, further k-points of its own for the field's response): 29 s on 16 vCPUs (AMD EPYC).", "pydefect, finite-size charge corrections, 18 runs: 2 to 3 s each on 4 vCPUs, summing to 40 s.", "Its runs, timed or not, include those on the perfect crystal, and the semilocal search for the defect's structures."]}}